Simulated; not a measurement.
{"formula": "RuIrSb6", "space_group": "C2/m", "property": "Mössbauer parameters", "of": {"nucleus": "193Ir"}, "method": {"name": "r²SCAN+rVV10", "program": "dft", "known_error": "These runs use's own PAW data, which differ from the ground state's."}, "notes": ["Spin–orbit coupling is left out, which can move the gradients at and beside Ir and Sb. In our tests it moved some heavy elements' by next to nothing, and Bi's in Bi₂Se₃ by over half."], "values": {"sites": {"Ir": {"isomer_shift_mm_per_s": -0.4, "quadrupole_splitting_mm_per_s": 1.02, "Vzz_1e21_V_per_m2": 6.58, "asymmetry": 0.19, "Vzz_axis": "at 61° to its shortest bond (to Sb)"}}}, "structure": {"cell": {"a": 13.116, "b": 9.285, "c": 9.287, "beta": 134.86}, "sites": [["Ru", "4e", 0.25, 0.25, 0], ["Ir", "4f", 0.25, 0.25, 0.5], ["Sb", "4i", 0.1584, 0, 0.5046], ["Sb", "4i", 0.1605, 0, 0.8166], ["Sb", "8j", 0.0019, 0.3452, 0.6613], ["Sb", "8j", 0.1546, 0.1598, 0.1532]], "relaxed_in": "r²SCAN+rVV10", "starting_structure": "a calculated one from the Alexandria database"}, "ground_state": {"method": "r²SCAN+rVV10", "program": "dft", "energy_above_hull_meV_per_atom": 43, "magnetic_order": "none"}, "notes_on_the_results": {"notes": ["The parameters are for atoms at rest. Velocities are for the γ ray of 73 keV. The splitting has the sign of eQVzz, for the ground level's tabulated quadrupole moment Q of +751 mb (Stone, IAEA, INDC(NDS)-0833, 2021).", "By Löwdin's projections in the DFT code, Ir's d orbitals hold 8.20 electrons, and dxy + dx²−y² − (dxz + dyz)/2 − dz² is −0.07, with z along the axis of Vzz. These counts move charge from anions to cations, so they compare only between sites with like neighbours, and to about 0.03 electron. A positive imbalance makes Vzz more positive, but uneven p orbitals, which aren't counted, often outweigh it.", "The isomer shift is against Ir metal, from the density at the nucleus by a straight line that is fitted to the measured shifts of 7 sites. So few sites make the known error itself unsure, and five of them are complex ions, which we calculated in salts of our own choice."]}, "run_times": {"this_property": ["r²SCAN+rVV10 single point with electric field gradients (16 atoms, 500 k-points): 35 s on 16 vCPUs (Intel Xeon).", "r²SCAN+rVV10 single point with electric field gradients on a coarser k-mesh as a check (16 atoms, 6×6×6 k-mesh): 83 s on 4 vCPUs (Intel Xeon).", "r²SCAN+rVV10 single point (16 atoms, 6×6×6 k-mesh): 33 s on 16 vCPUs (AMD EPYC).", "Together these used 24 vCPU-minutes."]}}